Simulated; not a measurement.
{"formula": "NaBeB3O6", "space_group": "Pna2_1", "property": "band gap under pressure", "method": {"name": "r²SCAN, from cells of slightly less and more volume with the shape and atoms relaxed, at 0 K", "program": "dft", "known_error": "In our tests of r²SCAN on nine mostly stiff crystals without moments, the gap's dE/d ln V was on average 1.0 eV from the measured one and its dE/dP 7 meV per GPa, though a soft crystal's error per GPa can be many times that."}, "notes": ["The remaining notes are on the crystal's structure and ground state.", "The gap in r²SCAN is typically 20 to 30% too narrow, by our tests."], "caution": "Some of these results are doubtful; see the notes after them.", "values": {"gap_slope_with_pressure_meV_per_GPa": null, "gap_slope_with_log_volume_eV": null, "least_direct_gap_slope_with_log_volume_eV": -2.79, "hydrostatic_bulk_modulus_GPa": 28.1}, "structure": {"cell": {"a": 9.2, "b": 11.881, "c": 4.335}, "sites": [["Na", "4a", 0.1744, 0.1121, 0], ["Be", "4a", 0.0911, 0.5436, 0.0622], ["B", "4a", 0.0683, 0.7574, 0.1091], ["B", "4a", 0.083, 0.3356, 0.2274], ["B", "4a", 0.2222, 0.8976, 0.3869], ["O", "4a", 0.029, 0.2392, 0.3617], ["O", "4a", 0.0382, 0.4409, 0.2978], ["O", "4a", 0.1039, 0.8651, 0.2105], ["O", "4a", 0.1134, 0.6612, 0.2321], ["O", "4a", 0.1948, 0.3131, 0.0238], ["O", "4a", 0.2442, 0.506, 0.9164]], "relaxed_in": "r²SCAN", "starting_structure": "a measured one from the Crystallography Open Database"}, "ground_state": {"method": "r²SCAN", "program": "dft", "energy_above_hull_meV_per_atom": 9, "band_gap_eV": 6.06, "magnetic_order": "none"}, "notes_on_the_results": {"notes": ["With 2% less and more volume (steps of 0.02 in ln V), and the shape and atoms relaxed, the pressure changes by +0.60 and −0.52 GPa, which is a bulk modulus of 28.1 GPa. Each 1% of volume changes a by −0.01%, b by 0.38% and c by 0.64%.", "The r²SCAN gap changes by +54 meV when squeezed and by −69 meV when stretched. Those make no single slope, as the top of the valence bands moves to another k-point when stretched. The squeezed side alone gives a dE/d ln V of −2.71 eV and the stretched side −3.46, and neither counts as a result.", "The least direct gap changes by +54 meV when squeezed and by −57 meV when stretched, so its dE/d ln V is −2.79 eV and its dE/dP is 99.3 meV per GPa."]}, "run_times": {"this_property": ["r²SCAN relaxation in a fixed cell, 8 runs (44 atoms, 84 k-points): from 33 s (2 steps) to 73 s (8 steps) on 16 vCPUs (AMD EPYC), summing to 6.4 min.", "r²SCAN single point with band energies, 3 runs (44 atoms, 24 k-points): from 15 s (bands at 24 k-points) to 17 s (bands at 25 k-points) on 16 vCPUs (AMD EPYC), summing to 47 s.", "Together these used 1.9 vCPU-hours."]}}